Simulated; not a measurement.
{"formula": "C24H24CoN6O4", "space_group": "P-1", "property": "band gap", "method": {"name": "HSE06, without phonons or spin–orbit coupling", "program": "dft", "known_error": "In our tests on 44 magnetic insulators of 3d metals, HSE06 missed the measured gap, mostly an edge of absorption, by 0.7 eV on average, and was usually too wide."}, "notes": ["The least direct gap is taken within one spin.", "Excitations within a partly filled d shell can absorb light far below this gap.", "Coordinates of k are in the reciprocal axes of the conventional cell.", "The remaining notes are on the crystal's structure and ground state.", "r²SCAN+rVV10 can choose the wrong magnetic order, or give one to a crystal that really has none."], "caution": "The crystal's structure or ground state is in some doubt; see the notes after the results.", "values": {"band_gap_eV": 3.77, "gap_type": "between opposite spins", "valence_top_at": "zone-boundary point k = (0.5, 0, 0.5)", "conduction_bottom_at": "zone-boundary point k = (0.5, 0.5, 0)", "least_direct_gap_eV": 3.8, "least_direct_gap_at": "zone-boundary point k = (0.5, 0.5, 0)"}, "structure": {"cell": {"a": 5.002, "b": 9.196, "c": 11.423, "alpha": 92.64, "beta": 87.97, "gamma": 77.3}, "sites": [["N", "2i", 0.1003, 0.9205, 0.166], ["N", "2i", 0.1034, 0.8025, 0.3269], ["N", "2i", 0.3098, 0.8759, 0.3356], ["H", "2i", 0.0202, 0.5708, 0.6707], ["H", "2i", 0.0728, 0.2121, 0.508], ["H", "2i", 0.1182, 0.345, 0.6151], ["H", "2i", 0.1914, 0.2143, 0.8004], ["H", "2i", 0.132, 0.407, 0.9034], ["H", "2i", 0.2772, 0.31, 0.2651], ["H", "2i", 0.1958, 0.6623, 0.87], ["H", "2i", 0.3006, 0.7971, 0.7092], ["H", "2i", 0.1983, 0.4985, 0.2327], ["H", "2i", 0.1769, 0.8718, 0.5769], ["H", "2i", 0.4406, 0.0136, 0.2111], ["H", "2i", 0.4794, 0.1453, 0.3936], ["Co", "1a", 0, 0, 0], ["C", "2i", 0.0197, 0.1698, 0.7741], ["C", "2i", 0.0325, 0.7121, 0.4204], ["C", "2i", 0.1949, 0.4221, 0.303], ["C", "2i", 0.2787, 0.6036, 0.4615], ["C", "2i", 0.2964, 0.4472, 0.9437], ["C", "2i", 0.2997, 0.9457, 0.2367], ["C", "2i", 0.3295, 0.5902, 0.926], ["C", "2i", 0.3545, 0.4607, 0.4048], ["C", "2i", 0.3493, 0.7993, 0.6152], ["C", "2i", 0.4264, 0.2029, 0.0408], ["C", "2i", 0.4232, 0.6448, 0.5562], ["C", "2i", 0.4663, 0.3557, 0.0176], ["O", "2i", 0.1927, 0.1777, 0.0241], ["O", "2i", 0.3739, 0.8883, 0.9199]], "relaxed_in": "r²SCAN+rVV10", "starting_structure": "a measured one from the Crystallography Open Database"}, "ground_state": {"method": "r²SCAN+rVV10", "program": "dft", "energy_above_hull_meV_per_atom": 187, "band_gap_eV": 1.68, "magnetic_order": "ferromagnetic", "kind_of_order_is_decided_in_this_method": false}, "notes_on_the_results": {"notes": ["The valence top is in the minority spin, and the conduction bottom in the other.", "The remaining notes are on the crystal's structure and ground state.", "Its volume ends 5% smaller than in the measured structure from which it began.", "The magnetic order is undecided, since the lowest states are too close to rank with confidence."]}, "run_times": {"this_property": ["HSE06 single point with band energies (59 atoms, 16 k-points, bands at 4 k-points, spin-polarised): 96 s on 32 vCPUs (AMD EPYC)."]}}